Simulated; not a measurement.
{"formula": "K3InO3", "space_group": "P-1", "property": "effective masses", "method": {"name": "r²SCAN without spin–orbit coupling or phonons, as the bare bands' conductivity masses, averaged over each edge's carriers at 300 K", "program": "The DFT code and BoltzTraP2 26.3.1", "known_error": "We have no test on bands as narrow as its holes', whose masses depend strongly on the functional, and whose real carriers often hop as small polarons, while in our tests the electrons' masses of 12 semiconductors were 8% off HSE06's."}, "notes": ["A carrier's mass is the harmonic mean over directions.", "The distance to the next band is the least at one k-point, among the states within 0.1 eV of the edge.", "A density-of-states mass gives the effective density of states at 300 K, and can lie under the conductivity mass where a band isn't parabolic.", "The remaining notes are on the crystal's structure and ground state.", "The gap of an oxide of Zn, Cd, In or tetravalent Sn in r²SCAN is often half the real one."], "values": {"electron_mass_mₑ": 0.48, "electron_masses_by_direction_mₑ": {"at 21° from b": 0.44, "at 12° from [101]": 0.47, "at 15° from [11−1]": 0.54}, "electron_density_of_states_mass_mₑ": 0.47, "effective_density_of_conduction_states_at_300_K_per_cm3": 8.2e+18, "conduction_bottom_at": "Γ", "distance_to_the_next_conduction_band_eV": 2.63, "hole_mass_mₑ": 24, "hole_masses_by_direction_mₑ": {"at 14° from [1−11]": 14, "at 14° from [111]": 37, "at 19° from [11−1]": 42}, "hole_density_of_states_mass_mₑ": 20, "effective_density_of_valence_states_at_300_K_per_cm3": 2.3e+21, "valence_top_at": "Γ", "distance_to_the_next_valence_band_eV": 0.0}, "structure": {"cell": {"a": 6.532, "b": 6.68, "c": 7.203, "alpha": 65.39, "beta": 90.29, "gamma": 85.33}, "sites": [["K", "2i", 0.0651, 0.2602, 0.4396], ["K", "2i", 0.1417, 0.2685, 0.9748], ["K", "2i", 0.4342, 0.7644, 0.7517], ["In", "2i", 0.3658, 0.6778, 0.3197], ["O", "2i", 0.2478, 0.5819, 0.1104], ["O", "2i", 0.2568, 0.96, 0.3419], ["O", "2i", 0.3152, 0.4246, 0.62]], "relaxed_in": "r²SCAN", "starting_structure": "a calculated one from the Open Quantum Materials Database"}, "ground_state": {"method": "r²SCAN", "program": "dft", "energy_above_hull_meV_per_atom": 9, "magnetic_order": "none"}, "run_times": {"this_property": ["r²SCAN single point with band energies, 5 runs (14 atoms, 36 k-points): from 8 s (bands at 106 k-points) to 12 s (bands at 320 k-points) on 16 vCPUs, summing to 46 s.", "BoltzTraP2, band interpolation and Boltzmann transport (14 atoms, 10 bands, 544 irreducible k-points): 11 s on 4 vCPUs (AMD EPYC).", "Together these used 13 vCPU-minutes."]}}